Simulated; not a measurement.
{"material": "amorphous SiO₂/largely crystalline HfO₂ with an oxide layer of 50% P and 50% W", "family": "dipole layers between amorphous silica and largely crystalline hafnia", "design": {"dopant": "W", "codopant": "P", "share": 50}, "added_cations_1e14_per_cm2": {"P": 3.63, "W": 3.63}, "method": "Learned potentials made this structure. NEP89 quenched the two films, and PET-MAD relaxed them, and then, with every mass set to 25 u, melted the middle of the stack at 5000 K, held it at 3200 K for 4.5 ps, cooled it to 1400 K in 9 ps and then to 100 K, and relaxed it. r²SCAN at 500 eV (PAW, Γ point, dipole correction) then relaxed it for up to 12 steps, towards 0.12 eV/Å. Atoms tagged 0 stayed where the potentials put them, and those tagged 2 moved as one body. The undoped stacks' and crystalline oxides' values were calculated beforehand in the DFT code, with the same PAW files. A threshold shift is the vacuum step of a blank, which is the same stack with a layer of HfO₂, less this stack's. In trials with P alone, no chain of bonds joined the silica to the hafnia in 3 of 16 cells. The shift of such a cell is that of two separate faces with the oxide between them, and not of a bonded gate stack.", "check_against_measurements": "This method missed its check: for six elements, differences between mean shifts were 0.32 V off, where 0.25 was allowed and predicting no change gives 0.44. That supports a large change's direction, and not its size. The other quantities are unchecked. No measured shift was compared for P. No measured shift was compared for W.", "limits": "There is no silicon channel, gate metal or fixed charge, and the layer was put at the interface by hand. The potentials have no explicit long-range electrostatics. PET-MAD's energies favour large dipoles more than r²SCAN's do, so it probably exaggerates differences between layers. The slab's free faces can set its gap. The melt's height is fixed by an assumed volume for each oxide, which the added thickness mostly repeats.", "note": "This is one small glass. Its step scatters from glass to glass by 0.6 to 1.2 V, depending on the layer, so only the mean of many is a prediction. A state's shares are as the DFT code divides it among the atoms, and another division would give other shares.", "zero_of_the_shifts": "The blank only adds HfO₂ to HfO₂, which should shift nothing, yet its vacuum step lies 0.26 ± 0.05 V from that of the stack with no layer, for an unknown cause. So the zero of these shifts is unsure by about that much, and those from the blank were mostly more negative than the measured ones.", "threshold_shift_of_all_cells_V": {"mean": -0.335, "standard_error": 0.097, "cells": 124, "mean_from_the_stack_with_no_layer": -0.058}, "r2SCAN": {"vacuum_step_hafnia_less_silica_eV": -1.662, "slab_gap_eV": 2.932, "highest_filled_state_shares": {"O": 0.92, "Si": 0.01, "Hf": 0.0, "W": 0.02, "P": 0.05}, "lowest_empty_state_shares": {"O": 0.37, "Si": 0.0, "Hf": 0.08, "W": 0.55, "P": 0.0}, "threshold_shift_V": 0.054, "largest_force_left_eV_per_angstrom": 0.113, "dopants": {"P": {"effective_coordination_number": 3.85, "oxygen_bond_angstrom": 1.54, "share_of_its_oxygens_on_Si": 0.13, "share_of_its_oxygens_on_Hf": 0.47}, "W": {"effective_coordination_number": 4.46, "oxygen_bond_angstrom": 1.833, "share_of_its_oxygens_on_Si": 0.05, "share_of_its_oxygens_on_Hf": 0.65}}, "Si_O_Si_bridges": 46, "oxygens_on_one_Si": 4, "O_O_bonds": 0}, "structure_from_the_learned_potentials": {"cell_angstrom": [10.5, 10.5, 30.0], "elements": "O O O Si O Si O Si O O O Si Si O Si O Si O O Si O O O Si Si O O O Si Si O Si O Si O Si O Si O Si O O Si O Si O O O O Si O O O O O O O O O O Si O Si O Si O O O O O Si O Hf Hf O Hf O O O O O O Hf O Hf Hf O Hf O Hf O O O O O Hf Hf Hf O O Hf O Hf O O O O Hf Hf O O O Hf O O O Hf O O Hf O O O Hf O O O O O O Hf O Hf O O O Hf O O Hf O O Hf O O O W O O O W P O O O O O O O O O W W O O O O O P P O P O O", "tags": "111010011010001111101001000000111001010101100100101101010011110010001110222112122122121111221112111212121121212122121122212221212111212212121221111111111111111111111111111111", "positions_angstrom": [[2.157, 6.599, 13.979], [2.76, 5.625, 9.674], [4.863, 0.61, 9.764], [3.048, 6.274, 8.254], [5.832, 6.044, 9.726], [3.704, 4.766, 5.789], [3.866, 1.414, 7.299], [5.82, 0.944, 11.095], [0.558, 8.914, 11.877], [5.513, 8.206, 5.174], [6.626, 5.017, 12.013], [8.765, 9.824, 6.107], [5.03, 0.634, 8.116], [2.208, 0.648, 5.35], [2.116, 9.1, 11.466], [6.629, 10.117, 11.455], [5.662, 7.31, 8.776], [8.568, 8.386, 11.146], [8.647, 1.414, 9.503], [8.962, 6.721, 6.298], [4.687, 6.325, 13.446], [8.94, 5.704, 7.578], [10.147, 10.12, 5.262], [3.216, 6.476, 12.777], [7.987, 1.631, 8.094], [7.657, 6.452, 5.328], [0.04, 3.918, 8.735], [5.44, 9.821, 7.225], [5.764, 9.775, 5.618], [8.961, 4.293, 8.374], [2.63, 10.358, 12.424], [6.981, 8.631, 11.018], [0.931, 1.384, 9.111], [3.611, 1.467, 5.699], [2.461, 5.691, 5.186], [6.218, 6.316, 12.937], [8.666, 0.412, 7.297], [8.691, 1.733, 11.071], [1.766, 6.825, 7.433], [0.988, 10.266, 8.937], [6.324, 6.992, 7.372], [7.764, 4.327, 9.609], [3.255, 4.386, 10.603], [6.371, 1.542, 8.166], [6.106, 6.777, 5.766], [9.241, 0.375, 11.774], [8.414, 3.063, 7.444], [5.112, 5.533, 5.363], [2.167, 9.611, 9.904], [1.471, 6.856, 5.824], [6.421, 8.523, 9.5], [10.131, 9.633, 9.541], [4.819, 0.511, 5.022], [6.155, 0.331, 14.982], [8.879, 8.308, 6.703], [4.84, 3.874, 10.392], [3.632, 4.993, 7.41], [3.628, 3.132, 5.377], [2.948, 7.736, 11.75], [10.001, 2.757, 11.066], [9.745, 9.476, 11.109], [6.3, 7.58, 11.972], [1.202, 9.896, 5.769], [1.726, 8.403, 5.289], [6.338, 4.691, 10.43], [1.096, 9.805, 7.373], [4.09, 7.516, 8.453], [7.354, 10.024, 5.29], [7.044, 2.068, 11.267], [2.119, 3.24, 10.381], [0.637, 2.819, 9.848], [10.402, 6.494, 5.556], [4.048, 9.381, 24.544], [9.304, 9.376, 24.556], [5.194, 0.628, 24.978], [2.776, 9.359, 20.862], [1.541, 4.127, 21.189], [0.268, 2.376, 23.159], [1.654, 7.722, 21.32], [5.52, 5.88, 23.159], [5.19, 4.131, 24.973], [4.233, 7.57, 21.43], [4.044, 5.878, 24.543], [8.05, 2.376, 22.973], [6.044, 0.516, 19.326], [1.385, 0.628, 23.441], [9.391, 3.873, 21.124], [9.743, 6.936, 18.456], [8.144, 6.843, 17.224], [7.975, 5.822, 20.903], [0.271, 9.378, 23.16], [8.046, 5.88, 22.972], [2.06, 0.716, 21.167], [4.621, 1.96, 20.029], [9.977, 2.225, 19.119], [1.38, 7.627, 23.437], [0.132, 4.142, 19.563], [2.912, 2.564, 20.815], [6.26, 5.976, 19.639], [2.754, 0.633, 24.916], [9.602, 0.865, 17.672], [10.447, 7.622, 24.971], [2.674, 6.046, 20.71], [5.19, 7.628, 24.974], [7.017, 2.448, 19.36], [6.866, 0.511, 21.267], [8.008, 0.628, 24.934], [5.643, 3.875, 19.748], [4.045, 2.378, 24.546], [4.006, 4.385, 20.821], [2.793, 5.874, 22.954], [9.154, 7.585, 20.338], [1.382, 4.126, 23.438], [2.799, 9.389, 22.956], [3.409, 2.487, 16.534], [5.525, 9.381, 23.164], [8.515, 2.051, 20.797], [6.818, 4.169, 21.38], [2.751, 4.129, 24.912], [9.302, 2.374, 24.555], [0.265, 5.875, 23.155], [8.158, 2.346, 14.02], [8.005, 7.629, 24.929], [6.636, 4.129, 23.455], [10.447, 4.125, 24.973], [4.562, 9.612, 20.025], [2.798, 2.376, 22.955], [0.867, 0.122, 16.66], [2.751, 7.63, 24.906], [9.536, 0.392, 21.222], [8.317, 9.417, 20.762], [0.317, 7.377, 16.747], [9.3, 5.874, 24.554], [3.911, 6.916, 19.131], [8.004, 4.127, 24.929], [8.054, 9.386, 22.973], [1.677, 6.22, 15.784], [10.452, 0.625, 24.976], [6.832, 7.632, 21.382], [6.64, 0.629, 23.458], [2.518, 8.142, 16.362], [5.524, 2.378, 23.165], [6.635, 7.629, 23.456], [2.66, 4.855, 16.823], [2.311, 3.241, 18.755], [6.234, 2.856, 15.675], [5.066, 1.34, 15.781], [10.057, 9.114, 18.253], [8.5, 3.941, 15.987], [8.899, 5.271, 19.242], [1.285, 9.038, 17.344], [3.993, 0.071, 13.173], [4.686, 9.313, 13.417], [0.274, 4.773, 15.12], [3.675, 0.901, 14.504], [10.403, 4.785, 17.485], [5.202, 0.658, 17.437], [8.281, 9.051, 15.528], [3.043, 5.025, 12.068], [4.736, 1.18, 12.31], [2.129, 9.305, 18.89], [5.361, 7.672, 19.966], [7.329, 7.64, 15.795], [1.049, 6.02, 19.394], [7.166, 6.522, 14.251], [0.014, 2.527, 16.439], [6.642, 8.869, 19.257], [4.623, 4.042, 18.019], [3.24, 3.618, 17.522], [7.81, 2.584, 15.413], [8.156, 0.259, 19.04], [10.101, 3.957, 16.221], [5.789, 8.13, 16.364], [8.13, 1.508, 16.49]]}, "structure_after_r2SCAN": {"cell_angstrom": [10.5, 10.5, 30.0], "elements": "O O O Si O Si O Si O O O Si Si O Si O Si O O Si O O O Si Si O O O Si Si O Si O Si O Si O Si O Si O O Si O Si O O O O Si O O O O O O O O O O Si O Si O Si O O O O O Si O Hf Hf O Hf O O O O O O Hf O Hf Hf O Hf O Hf O O O O O Hf Hf Hf O O Hf O Hf O O O O Hf Hf O O O Hf O O O Hf O O Hf O O O Hf O O O O O O Hf O Hf O O O Hf O O Hf O O Hf O O O W O O O W P O O O O O O O O O W W O O O O O P P O P O O", "tags": "111010011010001111101001000000111001010101100100101101010011110010001110222112122122121111221112111212121121212122121122212221212111212212121221111111111111111111111111111111", "positions_angstrom": [[2.087, 6.525, 13.873], [2.745, 5.605, 9.662], [4.868, 0.585, 9.762], [3.048, 6.274, 8.254], [5.804, 6.016, 9.708], [3.704, 4.766, 5.789], [3.866, 1.414, 7.299], [5.826, 0.909, 11.091], [0.555, 8.871, 11.862], [5.513, 8.206, 5.174], [6.563, 4.958, 11.979], [8.765, 9.824, 6.107], [5.03, 0.634, 8.116], [2.208, 0.648, 5.35], [2.104, 9.055, 11.423], [6.624, 10.08, 11.463], [5.658, 7.296, 8.773], [8.568, 8.356, 11.15], [8.638, 1.396, 9.503], [8.962, 6.721, 6.298], [4.653, 6.314, 13.422], [8.94, 5.704, 7.578], [10.147, 10.12, 5.262], [3.2, 6.43, 12.714], [7.987, 1.631, 8.094], [7.657, 6.452, 5.328], [0.04, 3.918, 8.735], [5.44, 9.821, 7.225], [5.764, 9.775, 5.618], [8.961, 4.293, 8.374], [2.621, 10.32, 12.366], [6.982, 8.598, 11.021], [0.909, 1.369, 9.103], [3.611, 1.467, 5.699], [2.461, 5.691, 5.186], [6.178, 6.255, 12.898], [8.666, 0.412, 7.297], [8.692, 1.704, 11.07], [1.766, 6.825, 7.433], [0.972, 10.253, 8.929], [6.324, 6.992, 7.372], [7.756, 4.313, 9.602], [3.255, 4.346, 10.552], [6.371, 1.542, 8.166], [6.106, 6.777, 5.766], [9.248, 0.348, 11.77], [8.414, 3.063, 7.444], [5.112, 5.533, 5.363], [2.156, 9.583, 9.873], [1.471, 6.856, 5.824], [6.426, 8.495, 9.503], [10.122, 9.615, 9.539], [4.819, 0.511, 5.022], [6.102, 0.248, 14.946], [8.879, 8.308, 6.703], [4.83, 3.822, 10.314], [3.632, 4.993, 7.41], [3.628, 3.132, 5.377], [2.943, 7.694, 11.693], [9.992, 2.736, 11.06], [9.742, 9.447, 11.105], [6.305, 7.532, 11.96], [1.202, 9.896, 5.769], [1.726, 8.403, 5.289], [6.311, 4.655, 10.384], [1.096, 9.805, 7.373], [4.09, 7.516, 8.453], [7.354, 10.024, 5.29], [7.045, 2.033, 11.27], [2.111, 3.211, 10.359], [0.624, 2.806, 9.837], [10.402, 6.494, 5.556], [3.95, 9.329, 24.455], [9.207, 9.324, 24.468], [5.096, 0.576, 24.889], [2.671, 9.305, 20.771], [1.452, 4.072, 21.099], [0.17, 2.324, 23.071], [1.569, 7.661, 21.235], [5.422, 5.828, 23.07], [5.093, 4.078, 24.885], [4.149, 7.484, 21.354], [3.946, 5.825, 24.455], [7.952, 2.324, 22.884], [5.956, 0.458, 19.25], [1.288, 0.576, 23.353], [9.304, 3.833, 21.042], [9.674, 6.897, 18.376], [8.085, 6.803, 17.152], [7.896, 5.779, 20.81], [0.173, 9.325, 23.072], [7.948, 5.827, 22.884], [1.968, 0.658, 21.072], [4.536, 1.918, 19.95], [9.913, 2.158, 19.06], [1.282, 7.574, 23.349], [0.041, 4.084, 19.477], [2.822, 2.504, 20.718], [6.189, 5.935, 19.562], [2.656, 0.58, 24.828], [9.57, 0.791, 17.61], [10.35, 7.57, 24.883], [2.586, 5.976, 20.625], [5.092, 7.576, 24.886], [6.927, 2.392, 19.279], [6.775, 0.465, 21.189], [7.911, 0.576, 24.846], [5.553, 3.823, 19.673], [3.947, 2.325, 24.457], [3.917, 4.323, 20.748], [2.695, 5.822, 22.866], [9.057, 7.555, 20.235], [1.284, 4.074, 23.35], [2.701, 9.336, 22.868], [3.38, 2.451, 16.453], [5.428, 9.329, 23.076], [8.425, 1.999, 20.713], [6.734, 4.123, 21.292], [2.653, 4.077, 24.824], [9.204, 2.321, 24.467], [0.168, 5.823, 23.067], [8.108, 2.211, 13.979], [7.907, 7.576, 24.841], [6.538, 4.076, 23.366], [10.349, 4.073, 24.885], [4.484, 9.565, 20.013], [2.7, 2.323, 22.867], [0.871, 0.085, 16.576], [2.653, 7.578, 24.818], [9.447, 0.347, 21.167], [8.224, 9.378, 20.692], [0.272, 7.317, 16.673], [9.202, 5.822, 24.466], [3.838, 6.866, 19.03], [7.906, 4.075, 24.84], [7.956, 9.333, 22.885], [1.59, 6.142, 15.664], [10.354, 0.573, 24.888], [6.742, 7.6, 21.295], [6.542, 0.577, 23.37], [2.454, 8.082, 16.218], [5.427, 2.326, 23.077], [6.537, 7.577, 23.367], [2.584, 4.805, 16.71], [2.253, 3.204, 18.657], [6.186, 2.761, 15.635], [5.002, 1.256, 15.732], [10.004, 9.099, 18.12], [8.441, 3.835, 15.919], [8.829, 5.235, 19.158], [1.244, 8.976, 17.224], [3.976, 0.019, 13.122], [4.664, 9.258, 13.36], [0.195, 4.683, 15.029], [3.625, 0.831, 14.454], [10.326, 4.721, 17.398], [5.089, 0.56, 17.385], [8.284, 8.954, 15.354], [3.081, 4.969, 12.027], [4.73, 1.144, 12.298], [2.079, 9.184, 18.791], [5.265, 7.621, 19.886], [7.298, 7.586, 15.7], [0.973, 5.964, 19.308], [7.134, 6.414, 14.212], [-0.035, 2.452, 16.383], [6.537, 8.815, 19.149], [4.55, 4.049, 17.942], [3.186, 3.587, 17.43], [7.754, 2.472, 15.366], [8.09, 0.207, 18.982], [10.037, 3.875, 16.145], [5.769, 8.142, 16.235], [8.076, 1.404, 16.448]]}, "run_times": ["melt and quench of 2 cells with the learned potential PET-MAD, 64 runs (174 atoms): 2,220 to 6,675 s each on 4 vCPUs (AMD EPYC, Intel Xeon).", "r²SCAN relaxation, 128 runs (174 atoms): 137 to 687 s each on 16 vCPUs (AMD EPYC, Intel Xeon).", "HSE06 single point, 4 runs (174 atoms): 412 to 804 s each on 16 vCPUs (AMD EPYC, Intel Xeon)."]}